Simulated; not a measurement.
{"formula": "Mg4Ir2InSn", "space_group": "P-6m2", "property": "Mössbauer parameters", "of": {"nucleus": "119Sn"}, "method": {"name": "r²SCAN", "program": "dft", "known_error": "In our tests its isomer shifts missed 27 measured ones by 0.12 mm/s on average, and its splittings were typically a quarter off, and too large for tin(II)."}, "notes": ["The parameters are for atoms at rest. Velocities are for the γ ray of 23.87 keV. The splitting has the sign of eQVzz, for the excited level's tabulated quadrupole moment Q of −132 mb (Stone, IAEA, INDC(NDS)-0833, 2021).", "The isomer shift is against CaSnO₃ or SnO₂, from the density at the nucleus by a straight line that is fitted to the measured shifts of 27 sites. How well it ranks similar crystals hasn't been tested.", "Spin–orbit coupling is left out, which can move the gradients at and beside Ir, In and Sn. In our tests it moved some heavy elements' by next to nothing, and Bi's in Bi₂Se₃ by over half."], "structure": {"cell": {"a": 4.578, "c": 8.459}, "sites": [["Mg", "2g", 0, 0, 0.3244], ["Mg", "2h", "1/3", "2/3", 0.1699], ["Ir", "1a", 0, 0, 0], ["Ir", "1d", "1/3", "2/3", 0.5], ["In", "1e", "2/3", "1/3", 0], ["Sn", "1f", "2/3", "1/3", 0.5]], "relaxed_in": "r²SCAN", "starting_structure": "a calculated one from the Open Quantum Materials Database"}, "values": {"sites": {"Sn": {"isomer_shift_mm_per_s": 1.66, "quadrupole_splitting_mm_per_s": -2.6, "Vzz_1e21_V_per_m2": 31.4, "asymmetry": 0, "Vzz_axis": "along c"}}}, "ground_state": {"method": "r²SCAN", "program": "dft", "energy_above_hull_meV_per_atom": 12, "magnetic_order": "none"}, "notes_on_the_results": {"notes": ["By Löwdin's projections, Sn's valence shell holds 1.58 s and 3.40 p electrons, of which the p orbital along the axis of Vzz holds 0.96 electrons, and the two across it 1.22 each on average. These counts move charge from anions to cations, so they compare only between sites with like neighbours, and to about 0.03 electron. In our tests such counts followed large changes of a gradient, but not always those of about 10%. In a few test crystals an s electron was worth about +3.6 mm/s of shift, and a p electron −0.4."]}, "run_times": {"this_property": ["r²SCAN single point with electric field gradients (8 atoms, 3,240 k-points): 16 s on 16 vCPUs (AMD EPYC).", "r²SCAN single point with electric field gradients (8 atoms, 1,568 k-points): 32 s on 4 vCPUs (AMD EPYC).", "r²SCAN single point (8 atoms, 726 k-points): 20 s on 4 vCPUs (AMD EPYC).", "Together these used 7.7 vCPU-minutes."]}}